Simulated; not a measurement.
{"formula": "PbSiSe3", "space_group": "C2/m", "property": "electric field gradients and quadrupole couplings", "method": {"name": "r²SCAN+rVV10", "program": "dft", "known_error": "In our tests on 74 crystals, 83 quadrupole couplings of various elements lay typically 10% from the measured ones, and within 25% four times in five, though small ones can be far off."}, "notes": ["The gradients are for atoms at rest. Vzz is the tensor's principal value of largest size. A site's number counts its element's sites in the structure's order.", "Spin–orbit coupling is left out, which can move the gradients at and beside Pb. In our tests it moved some heavy elements' by next to nothing, and Bi's in Bi₂Se₃ by over half.", "We haven't compared a gradient at Pb with measurement, so the known error doesn't cover it.", "The remaining notes are on the crystal's structure and ground state.", "Without spin–orbit coupling, the gap in r²SCAN+rVV10 of a compound of Pb, Bi or Po can be far wider than the real one, as it is in PbTe and Bi₂Te₃.", "With spin–orbit coupling a gap in r²SCAN+rVV10 is usually too narrow, so it needn't be nearer the real one than the gap without."], "caution": "Some of these results are doubtful; see the notes after them.", "values": {"sites": {"Pb": {"Vzz_1e21_V_per_m2": 21.4, "asymmetry": 0.91, "Vzz_axis": "at 80° to its shortest bond (to Se)"}, "Si": {"Vzz_1e21_V_per_m2": -3.09, "asymmetry": 0.66}, "Se1": {"Vzz_1e21_V_per_m2": -17.2, "asymmetry": 0.64}, "Se2": {"Vzz_1e21_V_per_m2": 21.7, "asymmetry": 0.76}}}, "structure": {"cell": {"a": 11.252, "b": 9.204, "c": 5.339, "beta": 93.25}, "sites": [["Pb", "4i", 0.189, 0, 0.8747], ["Si", "4g", 0, 0.3308, 0], ["Se", "4i", 0.3965, 0, 0.2334], ["Se", "8j", 0.1256, 0.2076, 0.2546]], "relaxed_in": "r²SCAN+rVV10", "starting_structure": "a calculated one from the Alexandria database"}, "ground_state": {"method": "r²SCAN+rVV10", "program": "dft", "energy_above_hull_meV_per_atom": 28, "magnetic_order": "none"}, "notes_on_the_results": {"notes": ["By Löwdin's projections, Pb's p orbital along the axis of Vzz holds 0.45 electrons, and the two across it 0.56 each on average. These counts move charge from anions to cations, so they compare only between sites with like neighbours, and to about 0.03 electron. In our tests an imbalance of under 0.2 electron followed the gradient poorly.", "Where the asymmetry is near 1, Vzz's sign and axis say little."]}, "run_times": {"this_property": ["r²SCAN+rVV10 single point with electric field gradients (10 atoms, 147 k-points): 10 s on 16 vCPUs (Intel Xeon).", "r²SCAN+rVV10 single point (10 atoms, 147 k-points): 17 s on 16 vCPUs (Intel Xeon).", "Together these used 7.2 vCPU-minutes."]}}